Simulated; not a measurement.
{"formula": "Cr2Te2Se", "space_group": "R-3m", "property": "orbital make-up of the electronic states", "method": {"name": "r²SCAN+rVV10, with Löwdin's projections of the states", "program": "our DFT code", "known_error": "In our tests on 61 crystals, our DFT code and VASP agreed within 0.05 eV on a centre and 1 point on a share nine times in ten, but another choice of orbitals often changes a share by 10 to 60% of itself, and typically moves a centre by 0.1 eV, or by 0.3 for an early metal's d and 0.7 for a metal's p."}, "notes": ["Our DFT code projects the states on free atoms' orbitals, made orthogonal by Löwdin's method, and our own script averages over energy, so counts and shares are approximate.", "A shell's centre is the mean energy of the middle 80% of its filled states, over all its element's atoms, and its marks are the means around their 10% and 90% points. Its count includes its share of the bonds, so a formally empty shell has one too.", "Energies are from the valence-band top, and states are counted down to −17 eV. A shell may have gaps between its marks, so its centre is a mean and needn't be a level. Weight in a distant band can pull a mark far out, and the centre too.", "The shares of the highest filled and the lowest empty state are means over any states that are degenerate with them. Those within 0.3 eV can differ, since a flatter band nearby can outweigh that state.", "The rest of the states lies in shells that aren't named, such as most elements' outer s, or in no orbital, as between the atoms. Most metals' empty p shells aren't projected on, so their neighbours' counts and shares take in part of that weight.", "These states are calculated without spin–orbit coupling, which would split Se 4p and Te 5p.", "The remaining notes are on the crystal's structure and ground state.", "Without a U, the gap in r²SCAN+rVV10 of a compound with moments on an open d shell can be several times too narrow.", "With spin–orbit coupling a gap in r²SCAN+rVV10 is usually too narrow, so it needn't be nearer the real one than the gap without.", "r²SCAN+rVV10 can choose the wrong magnetic order, or give one to a crystal that really has none."], "values": {"filled_shells": {"Cr 3d": {"electrons_per_atom": 4.8, "centre_eV": -2.43, "lower_mark_eV": -4.8, "upper_mark_eV": -1.3}, "Te 5s": {"electrons_per_atom": 1.8, "centre_eV": -11.18, "lower_mark_eV": -11.9, "upper_mark_eV": -8.0}, "Te 5p": {"electrons_per_atom": 4.3, "centre_eV": -2.7, "lower_mark_eV": -4.8, "upper_mark_eV": -1.1}, "Se 4p": {"electrons_per_atom": 4.8, "centre_eV": -4.22, "lower_mark_eV": -5.9, "upper_mark_eV": -1.4}}, "shares_within_0.3_eV_of_the_valence_band_top_percent": {"Te 5p": 61, "Se 4p": 26, "Cr 3d": 10, "Te 5s": 1, "the rest": 2}, "shares_within_0.3_eV_of_the_conduction_band_bottom_percent": {"Cr 3d": 51, "Te 5p": 34, "Se 4p": 6, "Te 5s": 2, "the rest": 7}, "shares_of_the_highest_filled_state_percent": {"Te 5p": 69, "Se 4p": 27, "Cr 3d": 2, "Te 5s": 1, "the rest": 1}, "shares_of_the_lowest_empty_state_percent": {"Cr 3d": 51, "Te 5p": 34, "Se 4p": 6, "Te 5s": 1, "the rest": 8}}, "structure": {"cell": {"a": 3.802, "c": 28.429}, "sites": [["Cr", "6c", 0, 0, 0.3864], ["Te", "6c", 0, 0, 0.2259], ["Se", "3a", 0, 0, 0]], "relaxed_in": "r²SCAN+rVV10", "starting_structure": "a calculated one from the Alexandria database"}, "ground_state": {"method": "r²SCAN+rVV10", "program": "our DFT code", "energy_above_hull_meV_per_atom": 52, "magnetic_order": "antiferromagnetic"}, "run_times": {"this_property": ["Our DFT code, r²SCAN+rVV10 single point with density of states (5 atoms, 9×9×9 k-mesh, 17×17×17 k-mesh for the density of states, spin-polarised): 53 s on 16 vCPUs (AMD EPYC)."]}}